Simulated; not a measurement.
{"formula": "YCuOSe", "space_group": "P4/nmm", "property": "point defect", "of": {"defect": "interstitial H"}, "method": {"name": "r²SCAN supercell at one k-point, searched from several starting structures in PBEsol, corrected for its size, and set against HSE06's band edges", "program": "VASP 6.6.1, with our DFT code for the band edges and the permittivity, and pydefect 0.10.1 for the correction", "known_error": "Hydrogen's levels were 0.07 eV from measured ones on average in eight semiconductors; formation energies were 0.5 eV off for Schottky and Frenkel pairs, nearly all in halides, and a like calculation of neutral oxygen vacancies was 0.8 eV off."}, "notes": ["Charges from +1 to −1 were calculated, in a supercell of 64 atoms whose images lie 11.0 Å apart. There, at one mean-value k-point, away from Γ, VASP relaxed twelve defect structures with PBEsol, and then, with r²SCAN, the best at each charge that the defect held. A relaxation stops, often at its first step in the second functional, once it is predicted to gain under 4 meV more in the first or 8 meV in the second, and that gain is counted. One that runs out of steps may have up to 50 meV left. The size correction (after Kumagai and Oba) uses a static permittivity of 14 to 21 by axis.", "H₂ is taken as no richer than at 1000 K and 1 bar, and all else is at 0 K. Steam and hydrogen's other gaseous compounds are counted only as solids at 0 K, so in a crystal that hydrogen reduces easily the true formation energy is higher.", "The remaining notes are on the crystal's structure and ground state.", "r²SCAN puts Cu's and Ag's filled d levels too high, so such a compound's gap is typically 0.6 to 1.1 eV too narrow, and can close."], "caution": "Some of these results are doubtful; see the notes after them.", "structure": {"origin_choice": 2, "cell": {"a": 3.872, "c": 8.737}, "sites": [["Y", "2c", 0.25, 0.25, 0.3723], ["Cu", "2a", 0.75, 0.25, 0], ["O", "2b", 0.75, 0.25, 0.5], ["Se", "2c", 0.25, 0.25, 0.8185]], "relaxed_in": "r²SCAN", "starting_structure": "a calculated one from the Materials Cloud three-dimensional crystals database, as copied in the data set Massive Atomic Diversity"}, "values": {"host_band_gap_eV": 2.43, "stable_charges": [1, 0, -1], "transition_levels": [{"charges": "+1/0", "above_valence_band_eV": 1.06, "below_conduction_band_eV": 1.37}, {"charges": "0/-1", "above_valence_band_eV": 1.18, "below_conduction_band_eV": 1.25}], "formation_energy_with_fermi_level_at_valence_band_top_eV": {"+1": 1.12, "0": 2.17, "-1": 3.35}, "formation_energy_with_fermi_level_in_mid_gap_eV": 2.14, "growth_for_these_energies": {"favours_the_defect": "most", "chemical_potentials_from_elements_at_0_K_eV": {"H": -0.71}, "in_equilibrium_with": ["H₂ gas at 1000 K and 1 bar"]}, "unpaired_electrons": {"+1": 0, "0": 1, "-1": 0}, "capture_of_a_carrier": {"charge_before": 0, "captures": "electron", "zero_phonon_line_eV": 1.25, "relaxation_energy_eV": 0.38, "mean_phonon_energy_meV": 95, "huang_rhys_factor": null, "classical_barrier_to_nonradiative_capture_eV": 0.5, "emission_peak_if_radiative_eV": 0.87, "emission_width_at_300_K_eV": 0.46}}, "ground_state": {"method": "r²SCAN", "program": "our DFT code", "energy_above_hull_meV_per_atom": 13, "magnetic_order": "none"}, "notes_on_the_results": {"notes": ["Aligned by the mean electrostatic potential, HSE06's valence-band top lies 0.61 eV below r²SCAN's, and its conduction-band bottom 0.06 eV above r²SCAN's, whose gap is 1.77 eV with the supercell's settings. Unless it is said below, a deep level stays put while those edges move, so its depth changes by that edge's shift.", "At a charge of +1, it has 1 O at 1.00 Å. At a charge of 0, with one unpaired electron and 65% of the atoms' spin on two Cu, one H and two Se, it has 3 Cu at 1.72 to 2.24 Å and 1 Y at 2.36 Å. At a charge of −1, it has 2 Cu at 1.78 Å and 1 Y at 2.10 Å.", "At a charge of 0 the defect can capture an electron from the conduction-band bottom, which frees 1.25 eV. The atoms then move, by 2.8 amu^½ Å in mass-weighted distance, and give 0.38 eV to phonons, so the emission peaks at 0.87 eV. Of that relaxation, 0.15 eV is the correction for the cell's size, mostly for the ions' polarisation beyond it. The motion and its forces are only those within the cell. By the forces that set off that motion, the phonons' mean energy is 95 meV, and so the Huang–Rhys factor is 4.0. That makes the band 0.45 eV wide at half its height in the cold, and 0.46 eV at 300 K. The two states' parabolas cross 0.50 eV up, which is the classical barrier to capture without light. Any error in HSE06's gap passes into these energies. Stiff modes rule the phonons' mean energy, and far softer ones the atoms' motion, so that Huang–Rhys factor can't be trusted. In our tests in GaN, this method's emission peaks were 0.15 to 0.9 eV too low.", "The charge 0 is stable by only 0.06 eV, which is within this method's error, so it may not be stable at all. Only its likeliest places were calculated, so a lower one may have been missed. Only the nearest neighbours are listed, so longer bonds may be left out. HSE06 often makes so wide a gap too narrow, by a few tenths of an eV or, in the widest, by over 2 eV, so levels may lie further from one edge or both than is given, and one just inside the true gap may be missed. The edges' error also passes into the formation energies of charged states, and of those with a shallow or localised carrier."]}, "run_times": {"this_property": ["Our DFT code, r²SCAN single point (8 atoms, 72 k-points): 7 s on 4 vCPUs (AMD EPYC).", "Our DFT code, HSE06 single point with band energies (8 atoms, 72 k-points, bands at 1 k-point): 24 s on 16 vCPUs (AMD EPYC).", "Our DFT code, r²SCAN single point with band energies (8 atoms, 128 k-points, bands at 4 k-points): 8 s on 4 vCPUs (AMD EPYC).", "Our DFT code, r²SCAN DFPT Γ-point phonons, permittivity and Born charges with their ground state (8 atoms, 100 k-points, further k-points of its own for the field's response): 24 s on 16 vCPUs (AMD EPYC).", "pydefect, finite-size charge corrections, 19 runs: 2 to 3 s each on 4 vCPUs (AMD EPYC), summing to 43 s.", "Its runs, timed or not, include those on the perfect crystal, and any on an element, but not those behind its hull of competing phases."]}}